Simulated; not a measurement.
{"formula": "Y2IrSi", "space_group": "P2_1/m", "property": "electric field gradients and quadrupole couplings", "method": {"name": "r²SCAN", "program": "dft", "known_error": "These runs use's own PAW data, which differ from the ground state's."}, "notes": ["The gradients are for atoms at rest. Vzz is the tensor's principal value of largest size. A coupling is the size of eQVzz/h, for the isotope's tabulated quadrupole moment Q (Stone, IAEA, INDC(NDS)-0833, 2021). A site's number counts its element's sites in the structure's order.", "Spin–orbit coupling is left out, which can move the gradients at and beside Ir. In our tests it moved some heavy elements' by next to nothing, and Bi's in Bi₂Se₃ by over half."], "caution": "Some of these results are doubtful; see the notes after them.", "structure": {"cell": {"a": 5.597, "b": 4.151, "c": 8.029, "beta": 108.32}, "sites": [["Y", "2e", 0.1956, 0.25, 0.4142], ["Y", "2e", 0.7274, 0.25, 0.9382], ["Ir", "2e", 0.1629, 0.25, 0.7778], ["Si", "2e", 0.6426, 0.25, 0.2873]], "relaxed_in": "r²SCAN", "starting_structure": "a calculated one from the Alexandria database"}, "values": {"sites": {"Y1": {"Vzz_1e21_V_per_m2": -4.11, "asymmetry": 0.02}, "Y2": {"Vzz_1e21_V_per_m2": 2.64, "asymmetry": 0.43}, "Ir": {"Vzz_1e21_V_per_m2": 31.0, "asymmetry": 0.71, "Vzz_axis": "at 89° to its shortest bond (to Si)", "isotope": "191Ir", "quadrupole_coupling_size_MHz": 612, "highest_NQR_line_MHz": 331}, "Si": {"Vzz_1e21_V_per_m2": 0.98, "asymmetry": 0.26}}}, "ground_state": {"method": "r²SCAN", "program": "dft", "energy_above_hull_meV_per_atom": 59, "magnetic_order": "none"}, "notes_on_the_results": {"notes": ["By Löwdin's projections in the DFT code, Ir's d orbitals hold 8.15 electrons, and dxy + dx²−y² − (dxz + dyz)/2 − dz² is −0.14, with z along the axis of Vzz. These counts move charge from anions to cations, so they compare only between sites with like neighbours, and to about 0.03 electron. A positive imbalance makes Vzz more positive, but uneven p orbitals, which aren't counted, often outweigh it.", "The gradient at Ir is less sure than the known error says.", "At Y1, Y2 and Si, a coarser mesh of k-points may change the gradient by up to a quarter, or by 0.04 × 10²¹ V/m² where it is small.", "The remaining notes are on the crystal's structure and ground state.", "Another structure of this formula, one from Alexandria in space group Amm2, lies 15 meV per atom below the crystal."]}, "run_times": {"this_property": ["r²SCAN single point with electric field gradients (8 atoms, 2,288 k-points): 42 s on 16 vCPUs (Intel Xeon).", "r²SCAN single point with electric field gradients on a coarser k-mesh as a check (8 atoms, 1,056 k-points): 61 s on 4 vCPUs (Intel Xeon).", "r²SCAN single point (8 atoms, 480 k-points): 14 s on 16 vCPUs (Intel Xeon).", "Together these used 19 vCPU-minutes."]}}